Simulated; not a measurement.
{"step": "Zn–O + H₂ → Zn–H + H–O", "site": "one of the stack's own Zn–O bonds", "place": "0.6 Å into the amorphous In₃GaZn₂O₈ from interface 2, amorphous In₃GaZn₂O₈ over amorphous Al₂O₃", "stack": "amorphous Al₂O₃ on amorphous In₃GaZn₂O₈", "series": ["the step X–Y + H₂ → X–H + H–Y (X and Y are the bond's own atoms), at the bonds of one interface in a stack of amorphous Al₂O₃ on amorphous In₃GaZn₂O₈, at interface 2, amorphous In₃GaZn₂O₈ over amorphous Al₂O₃"], "model": "The clean cell has 270 atoms and is 11.0 × 11.0 Å in the plane. It repeats 15 Å of amorphous In₃GaZn₂O₈ and 12 Å of amorphous Al₂O₃, with no vacuum. The periodic stack has 15 Å of amorphous In₃GaZn₂O₈ and 12 Å of amorphous Al₂O₃, with two abrupt interfaces and no hydrogen. Both glasses were melted and quenched together, with walls to keep their cations from mixing, on the learned potential NEP89, and then annealed on the learned potential PET-MAD, while a restraint kept the layers from polarising along the normal. This one was chosen from 8 that r²SCAN relaxed, by their energies, gaps, built-in fields and odd coordinations. It was quenched as InGaZnO₄, and In then replaced half of the Ga, evenly in depth and on the sites with more neighbours. r²SCAN aged it by keeping whichever of 882 local disturbances lowered it, and relaxed its atoms and its period at a fixed area. The glass rearranged on that replacement, with atoms moving by up to 2.1 Å, so a site may have other neighbours than in the InGaZnO₄ stack. It is one model of many possible local structures.", "method": "Plane-wave PAW DFT in our DFT code, with waves that fade out about a cutoff of 510 eV and end at 561, the one k-point (¼, ¼, ¼) and 0.01 eV of Gaussian smearing. A model of springs sketched routes for this step, with its possible partners and the sides from which they meet. A learned potential followed those, and proposed 2 routes. The meta-GGA r²SCAN took a single point at each one's top, and relaxed the ends of each, with all atoms free in a fixed lattice. It ran a climbing-image nudged elastic band of five inner images on 1 of them. The screened hybrid HSE06 then relaxed that route's ends and band again. The values in the double range-separated hybrid HISS are single points on HSE06's structures. The values in r²SCAN+rVV10 and the GGA RPBE are single points on r²SCAN's structures. The periodic images of each stage's fitted dipole are removed by this study's own model of layered dielectrics. Every functional's start, top and end were solved with a search for lower electronic states. This is one step at one site of one model, and another mechanism can be lower. The energies have no vibrations, tunnelling or temperature.", "known_errors": "Against 10 measured activation energies of H₂'s reaction with dangling bonds and of the H's loss, with zero-point terms, HSE06 was 0.35 eV off on average (16% of their size). That missed our marks, but beat predicting no change between like cases. The others' mean misses were: HISS 0.36 eV (17%), r²SCAN 0.39 eV (18%). At the Si and Ge of a channel, its barriers counted from H₂ in the gas were on average 0.33 eV too low (21%), and its energies to free an H atom 0.48 eV too high (18%). Some of the measured barriers count from H₂ dissolved in the oxide, which could move that first error by 0.1 eV (6%) either way. Those are all in Si, SiGe, SiC or SiO₂, and no other material's, passivant's or step's energy was checked. In 162 cases drawn at random, a wider search from another seed found a top over 0.1 eV lower in r²SCAN for 11, by up to 1.05 eV (65% of its barrier). In 124 cases, VASP's r²SCAN barrier on the same structures differed by 0.01 eV on average (0.9%).", "notes": ["In HSE06 and r²SCAN an atom over 5 Å away moves by over 0.4 Å between the ends, so the energies may include a change in the stack itself.", "In HSE06 and r²SCAN the top is that of the reactants' approach, and H271–H272 breaks between later images, so no rates are given.", "In r²SCAN another route's start, with the reactants placed otherwise, lies 0.97 eV under this one's, so the barrier from there is that much higher."], "conventions": "The reaction energy is the end's less the start's. Each is this route's own local minimum, with the reactants or the products side by side, and their lowest form can lie well under it. Atoms keep their numbers in the clean stack, but for added ones and the site's own H, which follow those, and z runs across the layers. Each near atom is given in one periodic image, so a bond may cross the cell's edge. An IAO charge is an atom's charge in our DFT code's intrinsic atomic orbitals.", "bonds_in_HSE06": {"broken": ["Zn51–O252", "O82–Al176", "O97–Al187", "O124–Al152", "Al165–O222", "Al170–O252", "H271–H272"], "formed": ["In27–H271", "Zn51–H271", "Al152–O207", "Al162–O239", "Al170–O222", "Al187–O252", "O252–H272"]}, "barrier_eV": {"HSE06": 0.19, "HISS": 0.17, "r²SCAN": 0.14, "r²SCAN+rVV10": 0.14, "RPBE": 0.19}, "reverse_barrier_eV": {"HSE06": 1.17, "HISS": 1.17, "r²SCAN": 1.03, "r²SCAN+rVV10": 1.02, "RPBE": 0.98}, "reaction_energy_eV": {"HSE06": -0.98, "HISS": -0.99, "r²SCAN": -0.89, "r²SCAN+rVV10": -0.89, "RPBE": -0.79}, "eV over the neutral site alone and H₂ in the gas": {"start": {"HSE06": 1.68, "HISS": 1.65, "r²SCAN": 1.65, "r²SCAN+rVV10": 1.54, "RPBE": 2.06}, "top": {"HSE06": 1.87, "HISS": 1.82, "r²SCAN": 1.79, "r²SCAN+rVV10": 1.67, "RPBE": 2.25}, "end": {"HSE06": 0.7, "HISS": 0.66, "r²SCAN": 0.76, "r²SCAN+rVV10": 0.65, "RPBE": 1.27}}, "agreement_of_the_functionals": {"spread_of_the_barrier": "0.05 eV, or 26% of HSE06's barrier", "all_give_the_reaction_energy_one_sign": true}, "paths": {"HSE06": {"distance_along_it_angstrom": [0.0, 1.44, 2.48, 3.86, 5.08, 6.6, 8.09], "uncorrected_energy_eV": [0.0, 0.2, 0.03, -0.47, -0.48, -0.6, -0.92], "lengths_angstrom": {"In27–H271": [2.25, 2.23, 2.14, 1.72, 1.68, 1.73, 1.84], "Zn51–O252": [1.96, 1.95, 1.93, 1.98, 2.04, 2.17, 2.85], "Zn51–H271": [3.22, 3.33, 3.61, 3.14, 2.61, 1.83, 1.68], "O82–Al176": [2.09, 2.07, 2.07, 2.07, 2.16, 2.37, 2.42], "O97–Al187": [2.04, 2.59, 2.77, 2.94, 3.0, 3.13, 3.12], "O124–Al152": [2.15, 2.09, 2.1, 2.16, 2.2, 2.75, 2.89], "Al152–O207": [3.18, 3.18, 3.14, 3.02, 2.82, 2.16, 1.96], "Al162–O239": [3.07, 3.05, 2.95, 2.75, 2.22, 1.99, 1.97], "Al165–O222": [2.18, 2.83, 2.91, 2.92, 2.96, 3.0, 3.0], "Al170–O222": [2.76, 2.09, 1.91, 1.8, 1.78, 1.77, 1.77], "Al170–O252": [1.82, 2.03, 2.4, 3.01, 3.09, 3.25, 3.44], "Al187–O252": [3.16, 3.38, 3.38, 3.33, 3.26, 2.85, 1.94], "O252–H272": [2.47, 2.44, 1.71, 1.0, 0.98, 0.96, 0.96], "H271–H272": [0.75, 0.74, 0.76, 1.22, 1.38, 1.95, 2.35]}}, "r²SCAN": {"distance_along_it_angstrom": [0.0, 1.4, 2.6, 3.99, 5.49, 6.75, 8.2], "uncorrected_energy_eV": [0.0, 0.15, -0.04, -0.38, -0.38, -0.48, -0.83], "lengths_angstrom": {"In27–H271": [2.23, 2.25, 2.14, 1.74, 1.74, 1.72, 1.86], "Zn51–O252": [1.96, 1.95, 1.91, 1.99, 2.01, 2.11, 2.83], "Zn51–H271": [3.24, 3.34, 3.59, 3.09, 2.96, 1.94, 1.65], "O82–Al176": [2.09, 2.08, 2.07, 2.11, 2.58, 2.63, 2.44], "O97–Al187": [2.08, 2.63, 2.87, 2.98, 3.11, 3.14, 3.14], "O124–Al152": [2.15, 2.09, 2.09, 2.24, 2.8, 2.87, 2.9], "Al152–O207": [3.18, 3.18, 3.12, 2.92, 2.08, 1.96, 1.96], "Al162–O239": [3.09, 3.05, 2.9, 2.61, 1.96, 1.93, 1.97], "Al165–O222": [2.25, 2.86, 2.95, 2.93, 2.98, 2.99, 3.0], "Al170–O222": [2.7, 2.04, 1.85, 1.79, 1.8, 1.79, 1.78], "Al170–O252": [1.83, 2.08, 2.62, 3.1, 3.28, 3.35, 3.45], "Al187–O252": [3.2, 3.39, 3.35, 3.27, 3.1, 2.79, 1.94], "O252–H272": [2.48, 2.45, 1.71, 1.01, 0.99, 0.96, 0.96], "H271–H272": [0.74, 0.73, 0.76, 1.21, 1.29, 1.87, 2.32]}}}, "hydrogen's_vibrations_in_r²SCAN": {"moving_atoms_with_all_others_held": ["H271", "H272"], "harmonic_modes_per_cm": {"start": [512, 704, 747, 973, 999, 4292], "top": ["587i", 504, 666, 909, 1048, 4433], "end": [652, 678, 777, 1330, 1436, 3584], "H₂ in the gas": [4437]}, "zero_point_energy_to_add_eV": {"barrier": {"H": -0.041, "D": -0.029}, "top_over_H₂_in_the_gas": {"H": 0.19, "D": 0.14}, "reverse_barrier": {"H": -0.056, "D": -0.039}, "reaction_energy": {"H": 0.014, "D": 0.01}}}, "electrons_in_HSE06": {"gap of amorphous In₃GaZn₂O₈, eV": 2.26, "start": {"iao_charges": {"H271": 0.04, "H272": 0.04, "Zn51": 1.52, "O252": -1.02}}, "top": {"iao_charges": {"H271": 0.04, "H272": 0.04, "Zn51": 1.51, "O252": -1.02}}, "end": {"iao_charges": {"H271": -0.32, "H272": 0.37, "Zn51": 1.49, "O252": -0.79}, "localised orbitals over the valence edge of amorphous In₃GaZn₂O₈": [{"eV": 0.04, "spin": "both", "filling": 1.0, "largest_shares": {"H271": 0.16, "O198": 0.1, "O242": 0.09, "O120": 0.07}}]}}, "ends_in_HSE06": {"start": [{"atom": "H271", "bonds_angstrom": {"H272": 0.745}}, {"atom": "H272", "bonds_angstrom": {"H271": 0.745}}, {"atom": "Zn51", "bonds_angstrom": {"O128": 1.892, "O252": 1.96, "O198": 1.964, "O88": 2.056}, "bond_angles_degrees": [96.0, 104.4, 108.1, 110.6, 112.7, 124.7]}, {"atom": "O252", "bonds_angstrom": {"Al155": 1.767, "Al170": 1.818, "Zn51": 1.96}, "bond_angles_degrees": [114.1, 114.6, 131.1]}], "end": [{"atom": "H271", "bonds_angstrom": {"Zn51": 1.683, "In27": 1.845}, "bond_angles_degrees": [106.1]}, {"atom": "H272", "bonds_angstrom": {"O252": 0.961}}, {"atom": "Zn51", "bonds_angstrom": {"H271": 1.683, "O128": 1.871, "O198": 2.04, "O88": 2.048}, "bond_angles_degrees": [91.6, 103.0, 106.0, 109.9, 112.7, 132.5]}, {"atom": "O252", "bonds_angstrom": {"H272": 0.961, "Al155": 1.844, "Al187": 1.936}, "bond_angles_degrees": [101.4, 110.0, 124.1]}]}, "near_atoms_in_HSE06_angstrom": {"start": {"H272": [-0.29, 0.46, -0.33], "H271": [-0.54, -0.11, 0.08], "O118": [1.74, 0.69, 0.2], "In27": [0.29, 1.04, 1.82], "O120": [-0.09, -2.1, 0.44], "O235": [0.43, -0.36, -2.15], "Al173": [0.25, -1.91, -1.24], "O252": [-2.23, -0.57, 0.8], "Al191": [1.82, 0.63, -1.6], "O69": [-1.39, 2.09, 0.93], "O269": [-1.78, 1.25, -1.76], "Al155": [-1.92, -2.22, 0.25], "Al170": [-2.34, 1.0, -0.11], "Al144": [-1.0, 0.33, -3.01], "O124": [-1.38, -2.33, -1.69], "O116": [0.96, -0.72, 3.01], "Zn51": [-2.31, -0.36, 2.75], "O198": [-1.27, 1.17, 3.4], "O97": [-4.08, 0.61, -0.51], "O88": [-1.47, -1.99, 3.69], "O99": [-3.58, -2.5, -0.58], "Al162": [-2.28, 2.99, -2.59], "O222": [-3.58, 3.13, -1.36], "Ga16": [0.01, -1.22, 4.58], "Al152": [-2.96, -3.8, -1.7], "O128": [-4.2, -0.52, 2.88], "O92": [5.1, -1.0, 0.55], "In9": [-5.09, 0.72, 1.52], "Al165": [-4.56, 1.35, -2.13], "Al187": [-4.83, -1.26, -0.85], "O251": [-5.2, -0.48, -2.43], "Ga15": [-3.02, -2.69, 4.61], "O207": [-2.22, 4.67, -3.48], "Al176": [-1.27, 1.61, -6.02], "Zn45": [-4.47, -0.06, 4.7], "O239": [-2.33, 3.0, -5.66], "O82": [-1.71, 1.55, -8.06]}, "top, those over 0.1 Å from the start": {"H272": [0.0, 0.0, 0.0], "H271": [-0.62, 0.37, -0.14], "O252": [-2.3, -0.39, 0.71], "O69": [-1.34, 2.22, 0.93], "Al155": [-1.96, -2.08, 0.26], "Al170": [-2.49, 1.42, -0.19], "Zn51": [-2.31, -0.28, 2.66], "O97": [-4.16, 0.83, -0.56], "O222": [-3.16, 3.19, -1.07], "In9": [-5.02, 0.69, 1.43], "Al165": [-4.69, 1.1, -2.21], "Al187": [-5.03, -1.59, -0.89], "O251": [-5.23, -0.64, -2.42]}, "end, those over 0.1 Å from the start": {"H272": [-2.95, -0.33, -0.16], "H271": [-1.1, -0.27, 1.28], "In27": [0.19, 0.98, 1.71], "O120": [-0.24, -2.24, 0.4], "O235": [0.48, -0.29, -2.04], "O252": [-3.14, -1.23, 0.11], "O69": [-1.35, 2.34, 0.86], "O269": [-1.63, 1.46, -1.93], "Al155": [-2.01, -2.66, -0.15], "Al170": [-2.39, 2.08, -0.48], "Al144": [-0.9, 0.32, -2.99], "O124": [-1.3, -2.17, -1.83], "O116": [0.99, -0.81, 3.07], "Zn51": [-2.1, -0.38, 2.63], "O198": [-1.32, 1.33, 3.43], "O97": [-3.92, 1.14, -0.49], "O99": [-3.63, -3.26, -0.91], "Al162": [-2.24, 3.05, -2.95], "O222": [-3.05, 3.46, -1.37], "Al152": [-3.01, -4.47, -2.16], "O128": [-3.96, -0.48, 2.82], "O92": [5.17, -1.13, 0.57], "In9": [-4.92, 0.65, 1.41], "Al165": [-4.66, 1.05, -2.1], "Al187": [-4.76, -1.85, -0.76], "O251": [-5.12, -0.69, -2.2], "O207": [-2.34, 5.16, -3.39], "Al176": [-1.21, 1.63, -5.82], "O239": [-2.19, 3.04, -4.92], "O82": [-1.74, 1.64, -8.18]}}, "run_times": ["r²SCAN relaxation in our DFT code (270 atoms): 64 s on 16 vCPUs (AMD EPYC).", "r²SCAN single point with a search for lower states in our DFT code, 4 runs (270 to 272 atoms): 129 to 368 s each on 16 vCPUs (AMD EPYC, Intel Xeon).", "sketches of the reaction's routes from a model of springs: 5 s on 2 vCPUs (AMD EPYC).", "searches for saddles and their ends with a learned potential, and not DFT (272 atoms): 93 s on one shared H100.", "r²SCAN single point in our DFT code, 2 runs (272 atoms): 42 to 92 s each on 16 vCPUs (AMD EPYC, Intel Xeon).", "r²SCAN relaxation of a reaction's end in our DFT code, 6 runs (272 atoms): 98 to 261 s each on 16 vCPUs (AMD EPYC, Intel Xeon).", "r²SCAN elastic band in our DFT code, 2 runs (272 atoms): 1,825 to 3,887 s each on 16 vCPUs (Intel Xeon).", "HSE06 relaxation in our DFT code (270 atoms): 32 s on one H200.", "HSE06 single point with a search for lower states in our DFT code (270 atoms): 598 s on 32 vCPUs (AMD EPYC).", "HSE06 relaxation of a reaction's end in our DFT code, 2 runs (272 atoms): 15 s each on one H200.", "HSE06 elastic band in our DFT code (272 atoms): 124 s on one H200.", "HSE06 single point with a search for lower states in our DFT code, 3 runs (272 atoms): 35 to 36 s each on one H200.", "HISS single point with a search for lower states in our DFT code, 3 runs (272 atoms): 51 to 53 s each on one H200.", "HISS single point with a search for lower states in our DFT code (270 atoms): 909 s on 32 vCPUs (Intel Xeon).", "RPBE single point with a search for lower states in our DFT code, 4 runs (270 to 272 atoms): 104 to 141 s each on 16 vCPUs (AMD EPYC, Intel Xeon).", "r²SCAN+rVV10 single point with a search for lower states in our DFT code, 4 runs (270 to 272 atoms): 124 to 274 s each on 16 vCPUs (AMD EPYC, Intel Xeon).", "r²SCAN displacements of hydrogen in our DFT code, 3 runs (272 atoms): 269 to 585 s each on 16 vCPUs (AMD EPYC, Intel Xeon)."]}